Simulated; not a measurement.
{"formula": "MnFe2Ni", "space_group": "I4/mmm", "property": "orbital make-up of the electronic states", "method": {"name": "r²SCAN, with Löwdin's projections of the states", "program": "our DFT code", "known_error": "In our tests on 61 crystals, our DFT code and VASP agreed within 0.05 eV on a centre and 1 point on a share nine times in ten, but another choice of orbitals often changes a share by 10 to 60% of itself, and typically moves a centre by 0.1 eV, or by 0.3 for an early metal's d and 0.7 for a metal's p."}, "notes": ["Our DFT code projects the states on free atoms' orbitals, made orthogonal by Löwdin's method, and our own script averages over energy, so counts and shares are approximate.", "A shell's centre is the mean energy of the middle 80% of its filled states, over all its element's atoms, and its marks are the means around their 10% and 90% points. Its count includes its share of the bonds, so a formally empty shell has one too.", "Energies are from the Fermi level, and states are counted down to −12 eV. A shell may have gaps between its marks, so its centre is a mean and needn't be a level. Weight in a distant band can pull a mark far out, and the centre too.", "Densities of states are of both spins, and are converged to about 5%, except beside narrow peaks and in dips. Those at the Fermi level are averaged over about 0.1 eV, so beside a steep edge they take in its tail.", "The rest of the states lies in shells that aren't named, such as most elements' outer s, or in no orbital, as between the atoms. Most metals' empty p shells aren't projected on, so their neighbours' counts and shares take in part of that weight.", "The remaining notes are on the crystal's structure and ground state.", "r²SCAN puts the magnetic metals Cr, Fe and Co too low in energy beside many of their compounds, so one that has been made can seem unstable, most of all where that element is among its competing phases.", "r²SCAN can give a metal moments that are too large, or that the real one lacks, and can choose the wrong order."], "values": {"filled_shells": {"Mn 3d": {"electrons_per_atom": 5.6, "centre_eV": -3.51, "lower_mark_eV": -5.0, "upper_mark_eV": -1.2}, "Fe 3d": {"electrons_per_atom": 6.7, "centre_eV": -3.05, "lower_mark_eV": -4.9, "upper_mark_eV": -1.0}, "Ni 3d": {"electrons_per_atom": 8.8, "centre_eV": -2.39, "lower_mark_eV": -4.3, "upper_mark_eV": -1.2}}, "states_at_the_fermi_level_per_eV_per_atom": 0.64, "mean_states_per_eV_per_atom_in_ranges_from_the_fermi_level": {"−1.5 to 0 eV": 0.98, "−0.3 to 0 eV": 0.55, "0 to 0.3 eV": 0.74, "0 to 1.5 eV": 1.19}, "shares_at_the_fermi_level_percent": {"Fe 3d": 49, "Ni 3d": 22, "Mn 3d": 17, "the rest": 12}, "states_at_the_fermi_level_per_eV_per_atom_of_its_element": {"Mn 3d": 0.43, "Fe 3d": 0.63, "Ni 3d": 0.56}}, "structure": {"cell": {"a": 3.52, "c": 7.584}, "sites": [["Mn", "2a", 0, 0, 0], ["Fe", "4d", 0, 0.5, 0.25], ["Ni", "2b", 0, 0, 0.5]], "relaxed_in": "r²SCAN", "starting_structure": "a calculated one from the Alexandria database"}, "ground_state": {"method": "r²SCAN", "program": "our DFT code", "energy_above_hull_meV_per_atom": 146, "magnetic_order": "ferrimagnetic"}, "notes_on_the_results": {"notes": ["Within 1.5 eV of the Fermi level the density of states, per eV and atom and averaged over about 0.1 eV, is highest (2.23) at +1.45 eV. Within 1.5 eV of the Fermi level it is lowest (0.51) at −0.25 eV."]}, "run_times": {"this_property": ["Our DFT code, r²SCAN single point with density of states (4 atoms, 11×11×11 k-mesh, 21×21×21 k-mesh for the density of states, spin-polarised): 24 s on 16 vCPUs (AMD EPYC)."]}}